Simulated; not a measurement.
{"formula": "Rh3PdPt3", "space_group": "R-3", "property": "relaxed structure and formation energy", "method": {"name": "r²SCAN", "program": "dft", "known_error": "On alloys and other crystals with few anions or none in our tests, it missed measured formation enthalpies by 0.05 eV per atom and volumes by 1.5% on average. Its competing phases and elements may have used any of our builds. Put on one zero, their energies agreed within 0.13 meV per atom in nine of ten, but about one magnetic run in fifty ended in another state."}, "notes": ["A learned potential took the relaxation's first steps, and DFT finished it. No distortion of lower symmetry was looked for, except any that an order of spins or orbitals brings, so the crystal may be unstable against one.", "The values with spin–orbit coupling rest on a further run, with no atom moved and the spins started along c. All the others leave it out.", "The hull is built from a list of measured and predicted phases of these elements, in the same method. Most of those were relaxed by a learned potential and then loosely by DFT, which in a few left the potential's cell as it was.", "In our tests the cohesive energies of 22 transition metals missed by 0.4 eV per atom on average, and a compound carries its elements' errors in proportion.", "The states at the Fermi level are averaged over about 0.1 eV.", "The formation energy is relative to fcc Rh, fcc Pd (ferromagnetic in r²SCAN, unlike the real metal; the moments lower that metal by about 10 meV per Pd atom) and fcc Pt.", "Our list of phases has no other structure of this formula, so none was compared.", "The magnetic orders were compared without spin–orbit coupling, which is strong on Rh, and can change which is lowest.", "r²SCAN can give a metal moments that are too large, or that the real one lacks, and can choose the wrong order."], "structure": {"cell": {"a": 7.277, "c": 13.449}, "sites": [["Rh", "18f", 0.0488, 0.2341, 0.4188], ["Pd", "6c", 0, 0, 0.2526], ["Pt", "18f", 0.0454, 0.2406, 0.9171]], "relaxed_in": "r²SCAN", "before_relaxation": {"source": "a calculated one from the Alexandria database", "space_group": "R-3", "cell": {"a": 7.331, "c": 13.512}, "sites": [["Rh", "18f", 0.0486, 0.2358, 0.4185], ["Pd", "6c", 0, 0, 0.2527], ["Pt", "18f", 0.0443, 0.2403, 0.917]]}}, "values": {"formation_energy_eV_per_atom": -0.006, "energy_above_hull_meV_per_atom": 25, "cohesive_energy_eV_per_atom": 5.36, "band_gap_eV": 0.0, "states_at_fermi_level_per_eV_per_atom": 1.31, "unenhanced_sommerfeld_coefficient_mJ_per_K2_per_mol_of_atoms": 3.08, "density_g_per_cm3": 16.16, "volume_Å3_per_atom": 14.69, "magnetic_order": "ferromagnetic", "kind_of_order_is_decided_in_this_method": true, "net_moment_μB_per_formula_unit": 4.24, "formation_energy_with_spin_orbit_eV_per_atom": -0.007, "band_gap_with_spin_orbit_eV": 0.0, "states_at_fermi_level_with_spin_orbit_per_eV_per_atom": 1.37, "dimensions_of_bonding": 3, "is_polar": false, "nearest_neighbours_Å": {"Rh–Rh": 2.68, "Rh–Pt": 2.71, "Rh–Pd": 2.72}, "neighbours": {"Rh": "5 Rh (2 at 2.68, 2 at 2.70 and 1 at 2.80 Å), 5 Pt at 2.71 to 2.80 Å and 2 Pd at 2.72 and 2.77 Å [cuboctahedron]", "Pd": "6 Rh (3 at 2.72 and 3 at 2.77 Å) and 6 Pt (3 at 2.74 and 3 at 2.79 Å) [cuboctahedron]", "Pt": "5 Rh at 2.71 to 2.80 Å, 2 Pd at 2.74 and 2.79 Å and 5 Pt (2 at 2.75, 1 at 2.76 and 2 at 2.79 Å) [cuboctahedron]"}, "lowest_mixture_of_other_formulas": [{"formula": "RhPt", "space_group": "I4_1/amd", "share_of_atoms": 0.429, "formation_energy_eV_per_atom": -0.029, "structure_is_from": "Alexandria"}, {"formula": "PdPt", "space_group": "R-3m", "share_of_atoms": 0.286, "formation_energy_eV_per_atom": -0.04, "structure_is_from": "the Materials Project"}, {"formula": "Rh3Pt", "space_group": "I4/mmm", "share_of_atoms": 0.286, "formation_energy_eV_per_atom": -0.023, "structure_is_from": "the Materials Project"}], "energy_above_that_mixture_meV_per_atom": 25}, "run_times": {"relaxation_and_ground_state": ["The learned potential PET-MAD, first guess at the structure, which DFT may not use (14 atoms): 9 s on 4 vCPUs (AMD EPYC).", "r²SCAN single point, 2 runs (14 atoms): 22 s (50 k-points, spin-polarised) and 27 s (256 k-points, light settings) on 4 vCPUs (Intel Xeon).", "r²SCAN single point, 17 runs (spin-polarised): from 10 s (14 atoms, 256 k-points, light settings) to 2.7 min (28 atoms, 256 k-points) on 16 vCPUs, summing to 9.6 min.", "r²SCAN relaxation, 2 runs (spin-polarised, 5 steps): 15 s (14 atoms, 175 k-points) and 2.2 min (28 atoms, 108 k-points) on 16 vCPUs.", "r²SCAN single point, 4 runs (14 atoms, 256 k-points, spin-polarised, light settings): 98 s to 4.8 min each on 16 vCPUs (Intel Xeon), summing to 9.8 min.", "r²SCAN single point with band energies (14 atoms, 8×8×8 k-mesh, bands at 246 k-points, spin-polarised): 64 s on 16 vCPUs (Intel Xeon).", "r²SCAN single point with density of states (14 atoms, 80 k-points, 640-point k-mesh for the density of states, spin-polarised): 35 s on 16 vCPUs (Intel Xeon).", "r²SCAN+SOC single point with density of states (14 atoms, 80 k-points, 640-point k-mesh for the density of states): 47 s on 16 vCPUs (Intel Xeon).", "Together these used 6.6 vCPU-hours."]}}